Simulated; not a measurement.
{"formula": "Na2RuO3", "space_group": "C2/c", "property": "a calculation that gave no result", "of": {"calculation": "the phonons' Boltzmann equation", "settings": {"functional": "r2SCAN", "temperature": 300, "grain": 100}}, "method": {"name": "the phonons' Boltzmann equation, for the crystal as relaxed in r²SCAN", "program": "dft"}, "notes": ["The remaining notes are on the crystal's structure and ground state.", "r²SCAN can choose the wrong magnetic order, or give one to a crystal that really has none."], "caution": "Some of these results are doubtful; see the notes after them.", "structure": {"cell": {"a": 5.424, "b": 9.311, "c": 10.711, "beta": 99.79}, "sites": [["Na", "4c", 0.25, 0.25, 0], ["Na", "4e", 0, 0.5854, 0.25], ["Na", "8f", 0.2386, 0.4201, 0.5012], ["Ru", "4e", 0, 0.2525, 0.25], ["Ru", "4e", 0, 0.9173, 0.25], ["O", "8f", 0.0979, 0.0852, 0.1473], ["O", "8f", 0.1438, 0.4004, 0.146], ["O", "8f", 0.1446, 0.2295, 0.6466]], "relaxed_in": "r²SCAN", "starting_structure": "a measured one from the Crystallography Open Database"}, "ground_state": {"method": "r²SCAN", "program": "dft", "energy_above_hull_meV_per_atom": 0, "magnetic_order": "antiferromagnetic"}, "notes_on_the_results": {"notes": ["The conductivity isn't settled, since the fitted force constants miss the cubic forces by 48.8%, where the limit is 25%. That is a failure of the fit, which in a magnet or a metal can come of the electrons changing their state as the atoms move.", "The remaining notes are on the crystal's structure and ground state.", "In its magnetic order, a distortion strains the crystal by up to 0.8% and shifts atoms by up to 0.05 Å, which is averaged out in the structure that is given.", "Without a U, the gap in r²SCAN of a compound with moments on an open d shell can be several times too narrow.", "The ground state leaves out spin–orbit coupling, which is strong on Ru, and can change or remove the moments, and with them the order and any gap."]}, "run_times": {"this_calculation": ["Drawing of randomly displaced supercells: 4 s on 4 vCPUs (AMD EPYC).", "r²SCAN single point, 40 runs (spin-polarised): from 1.7 min (144 atoms, 6 k-points) to 14 min (240 atoms, 9 k-points) on 16 vCPUs (AMD EPYC), summing to 3.1 h.", "PBEsol+U single point, 3 runs (48 atoms, spin-polarised): from 11 s (20 k-points) to 40 s (72 k-points) on 16 vCPUs, summing to 72 s.", "PBEsol+U search for the lowest filling of the orbitals (48 atoms, 6 k-points, spin-polarised, light settings): 7.1 min on 4 vCPUs (AMD EPYC).", "PBEsol+U relaxation (48 atoms, 20 k-points, spin-polarised, 8 steps): 29 s on 16 vCPUs (AMD EPYC).", "PBEsol+U single point with band energies, 2 runs (48 atoms, 72 k-points, spin-polarised): 63 s (bands at 81 k-points) and 1.7 min (bands at 61 k-points) on 16 vCPUs (AMD EPYC).", "PBEsol+U DFPT permittivity and Born charges with their ground state (48 atoms, 36 k-points, further k-points of its own for the field's response, spin-polarised): 2.8 min on 16 vCPUs (AMD EPYC).", "phono3py, harmonic phonons, after a fit of force constants to given forces (24 atoms, 210 q-points): 3.6 min on 16 vCPUs (AMD EPYC).", "Together these used 53 vCPU-hours."]}}